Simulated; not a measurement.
{"formula": "C12H9ClN2O", "space_group": "P-1", "property": "band gap", "method": {"name": "HSE06, without phonons or spin–orbit coupling, but for the values that name the coupling", "program": "dft", "known_error": ""}, "notes": ["HSE06's band edges were sought on its k-mesh, at points where the ground state's bands lie at or near their edges, and where its own levels pointed to a narrower gap. So a place that symmetry doesn't fix is usually taken from those bands, and is only rough.", "Coordinates of k are in the reciprocal axes of the conventional cell."], "structure": {"cell": {"a": 6.093, "b": 7.926, "c": 10.606, "alpha": 89.84, "beta": 87.47, "gamma": 78.25}, "sites": [["C", "2i", -0.0085, 0.0343, 0.2442], ["C", "2i", 0.0603, 0.9313, 0.3471], ["C", "2i", 0.0869, 0.4426, 0.3127], ["C", "2i", 0.1047, 0.4648, 0.7412], ["C", "2i", 0.1028, 0.6356, 0.1018], ["C", "2i", 0.1097, 0.7427, 0.9857], ["C", "2i", 0.1511, 0.0762, 0.1573], ["C", "2i", 0.2943, 0.4475, 0.255], ["C", "2i", 0.2871, 0.8711, 0.3634], ["C", "2i", 0.3039, 0.5479, 0.1485], ["C", "2i", 0.3793, 0.0139, 0.1755], ["C", "2i", 0.4476, 0.9119, 0.2781], ["H", "2i", 0.0631, 0.101, 0.5853], ["H", "2i", 0.0719, 0.3665, 0.3965], ["H", "2i", 0.1846, 0.9159, 0.7682], ["H", "2i", 0.2252, 0.2092, -0.0021], ["H", "2i", 0.2702, 0.4663, 0.6991], ["H", "2i", 0.3759, 0.1373, 0.7093], ["H", "2i", 0.4471, 0.3722, 0.291], ["H", "2i", 0.4617, 0.5579, 0.1013], ["H", "2i", 0.5037, 0.0503, 0.1104], ["O", "2i", 0.2886, 0.7566, 0.9328], ["N", "2i", 0.0987, 0.3714, 0.8455], ["N", "2i", 0.0965, 0.1807, 0.0526], ["Cl", "2i", 0.3754, 0.7407, 0.4915]], "relaxed_in": "r²SCAN+rVV10", "starting_structure": "a measured one from the Crystallography Open Database"}, "values": {"band_gap_eV": 3.55, "gap_type": "indirect", "valence_top_at": "near k = (0.43, 0.22, −0.42)", "conduction_bottom_at": "zone-boundary point k = (0.5, 0.5, 0.5)", "least_direct_gap_eV": 3.59, "least_direct_gap_at": "near k = (0.47, 0.31, 0.52)", "band_gap_with_spin_orbit_eV": 3.55}, "ground_state": {"method": "r²SCAN+rVV10", "program": "dft", "energy_above_hull_meV_per_atom": 257, "band_gap_eV": 2.79, "magnetic_order": "none"}, "notes_on_the_results": {"notes": ["At their nearest, the two edges' k-points lie 0.23 Å⁻¹ apart.", "Spin–orbit coupling doesn't change the gap in r²SCAN on this structure, and so is taken not to change HSE06's.", "The remaining notes are on the crystal's structure and ground state.", "Its volume ends 8% smaller than in the measured structure from which it began. The calculation leaves out thermal and zero-point expansion."]}, "run_times": {"this_property": ["HSE06 single point with band energies (50 atoms, 24 k-points, bands at 6 k-points): 30 s on 32 vCPUs (AMD EPYC).", "r²SCAN single point, 2 runs (50 atoms): 6 s (24 k-points) and 18 s (80 k-points) on 16 vCPUs (AMD EPYC).", "r²SCAN single point with band energies, 3 runs (50 atoms, 24 k-points): from 9 s (bands at 15 k-points) to 18 s (bands at 52 k-points) on 16 vCPUs (AMD EPYC), summing to 45 s.", "r²SCAN+SOC single point with band energies (50 atoms, 24 k-points, with a search for the band edges over many further k-points): 27 s on 16 vCPUs (AMD EPYC).", "Together these used 42 vCPU-minutes.", "Of these, the runs added for a study of the band edges with spin–orbit coupling (methods run: r²SCAN, r²SCAN+SOC) used 26 vCPU-minutes.", "A calculation may also rest on runs that weren't added for it."]}}